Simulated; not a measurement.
{"material": "amorphous P₀.₇Al₀.₃O₁.₈₉N₀.₂₁ on GaN", "family": "amorphous insulators on GaN and silicon carbide", "design": {"channel": "GaN", "host": "P", "guest": "Al", "share": 0.3, "nitrogen": 0.1}, "what": "one periodic stack of amorphous P₀.₇Al₀.₃O₁.₈₉N₀.₂₁ and GaN(0001), with two interfaces", "formula": "Al12Ga120H18N129O81P27", "method": "Quenched from the melt with the learned potential PET-MAD, and partly relaxed in r²SCAN with the channel's inner planes held. The barriers use this stack's line-up, HSE06 edges for the channel, and dielectric-dependent PBE0 edges for the vibrating glass. The channel is two mirrored halves, whose backs are capped with hydrogen and face each other across a gap.", "check_against_measurements": {"summary": "Barriers for holes were compared with 18 photoemission values from three groups, mostly of simple oxides on GaN. A change of insulator within one group's values was 0.63 eV off, against 1.03 eV for predicting no change, but among the metal oxides alone it was hardly better than predicting no change. Barriers for electrons failed the same check (1.6 eV off, no better than no change), and oxynitrides, the interface's own dipole and the other properties are unchecked.", "properties": {"barrier for holes": {"bar": "missed, with an error in a change of 0.63 eV, where 0.5 was allowed and predicting no change gives 1.03", "least_change_taken_as_resolved": "0.65 eV"}}, "failed": {"barrier for electrons": "an error in a change of 1.63 eV, against a bar of 0.50 and 1.60 for predicting no change"}}, "known_limit": "Against 12 measured cases on GaN and SiC, ten of this method's conduction edges were within about 0.8 eV, as often high as low. MgO's was about 3 eV too low, and that of an oxide of Al and Ti 1.5 eV too high. So a change in the barrier for electrons between insulators was no better than predicting none.", "caveats": ["By our own rule, a cell is partly crystallised if its cations' strongest Bragg peak is over half a perfect crystal's. Glassy ones have 0.15 to 0.4 of it, and some lie between.", "The hybrid's gaps of these glasses can miss those of real films by about 2 eV either way. Silica's is 9.9 eV against a measured 8.9 (Afanas'ev and Stesmans, 2000), and MgO's barriers on GaN are 2.3 eV for holes and 0.1 for electrons, against a measured 1.2 and 2.8 (Supardan and colleagues, 2019)."], "quench_ps": 13.8, "partly_crystallised": false, "strongest_bragg_peak_of_the_cations": 0.192, "barriers_ev": {"electrons": 5.112, "holes": 0.505}, "r2scan_gap_at_one_k_point_ev": 0.115, "largest_force_left_ev_angstrom": 0.371, "structure_from_learned_potential": {"lattice_angstrom": [[9.567, 5.524, 0.0], [-9.567, 5.524, 0.0], [0.0, 0.0, 47.606]], "sites_fractional": [["Ga", 0.0039, 0.5008, 0.5928], ["Ga", 0.1695, 0.8378, 0.5864], ["Ga", 0.0041, 0.0057, 0.5903], ["Ga", 0.1718, 0.3395, 0.5897], ["Ga", 0.3361, 0.6772, 0.5895], ["Ga", 0.339, 0.1685, 0.5871], ["Ga", 0.5017, 0.5044, 0.5872], ["Ga", 0.6693, 0.8349, 0.5871], ["Ga", 0.5064, 0.0045, 0.5884], ["Ga", 0.6668, 0.3321, 0.5861], ["Ga", 0.8308, 0.669, 0.5899], ["Ga", 0.8351, 0.1663, 0.589], ["N", 0.1645, 0.6665, 0.5763], ["N", 0.3383, 0.0036, 0.574], ["N", 0.1721, 0.1717, 0.5766], ["N", 0.3355, 0.5089, 0.5765], ["N", 0.5034, 0.8378, 0.5754], ["N", 0.5008, 0.3372, 0.5749], ["N", 0.6688, 0.6678, 0.5739], ["N", 0.838, 0.9995, 0.5753], ["N", 0.6708, 0.1676, 0.5744], ["N", 0.8376, 0.5031, 0.5783], ["N", 0.9997, 0.8358, 0.5772], ["N", 0.004, 0.3372, 0.5771], ["Ga", 0.1659, 0.6655, 0.5349], ["Ga", 0.3346, 0.0007, 0.5337], ["Ga", 0.167, 0.1672, 0.5349], ["Ga", 0.3334, 0.5014, 0.5349], ["Ga", 0.5003, 0.8339, 0.5344], ["Ga", 0.4998, 0.3339, 0.5339], ["Ga", 0.6672, 0.6669, 0.5338], ["Ga", 0.8342, 1.0, 0.5345], ["Ga", 0.6671, 0.1657, 0.534], ["Ga", 0.8353, 0.5013, 0.5354], ["Ga", 0.9992, 0.8339, 0.535], ["Ga", 0.0004, 0.3342, 0.5355], ["N", 0.0, 0.5, 0.5214], ["N", 0.1667, 0.8333, 0.5214], ["N", 0.0, 0.0, 0.5214], ["N", 0.1667, 0.3333, 0.5214], ["N", 0.3333, 0.6667, 0.5214], ["N", 0.3333, 0.1667, 0.5214], ["N", 0.5, 0.5, 0.5214], ["N", 0.6667, 0.8333, 0.5214], ["N", 0.5, 0.0, 0.5214], ["N", 0.6667, 0.3333, 0.5214], ["N", 0.8333, 0.6667, 0.5214], ["N", 0.8333, 0.1667, 0.5214], ["Ga", 0.0, 0.5, 0.4803], ["Ga", 0.1667, 0.8333, 0.4803], ["Ga", 0.0, 0.0, 0.4803], ["Ga", 0.1667, 0.3333, 0.4803], ["Ga", 0.3333, 0.6667, 0.4803], ["Ga", 0.3333, 0.1667, 0.4803], ["Ga", 0.5, 0.5, 0.4803], ["Ga", 0.6667, 0.8333, 0.4803], ["Ga", 0.5, 0.0, 0.4803], ["Ga", 0.6667, 0.3333, 0.4803], ["Ga", 0.8333, 0.6667, 0.4803], ["Ga", 0.8333, 0.1667, 0.4803], ["N", 0.1667, 0.6667, 0.4668], ["N", 0.3333, 1.0, 0.4668], ["N", 0.1667, 0.1667, 0.4668], ["N", 0.3333, 0.5, 0.4668], ["N", 0.5, 0.8333, 0.4668], ["N", 0.5, 0.3333, 0.4668], ["N", 0.6667, 0.6667, 0.4668], ["N", 0.8333, 1.0, 0.4668], ["N", 0.6667, 0.1667, 0.4668], ["N", 0.8333, 0.5, 0.4668], ["N", 0.0, 0.8333, 0.4668], ["N", 1.0, 0.3333, 0.4668], ["Ga", 0.1667, 0.6667, 0.4257], ["Ga", 0.3333, 1.0, 0.4257], ["Ga", 0.1667, 0.1667, 0.4257], ["Ga", 0.3333, 0.5, 0.4257], ["Ga", 0.5, 0.8333, 0.4257], ["Ga", 0.5, 0.3333, 0.4257], ["Ga", 0.6667, 0.6667, 0.4257], ["Ga", 0.8333, 1.0, 0.4257], ["Ga", 0.6667, 0.1667, 0.4257], ["Ga", 0.8333, 0.5, 0.4257], ["Ga", 0.0, 0.8333, 0.4257], ["Ga", 1.0, 0.3333, 0.4257], ["N", 0.0, 0.5, 0.4123], ["N", 0.1667, 0.8333, 0.4123], ["N", 0.0, 0.0, 0.4123], ["N", 0.1667, 0.3333, 0.4123], ["N", 0.3333, 0.6667, 0.4123], ["N", 0.3333, 0.1667, 0.4123], ["N", 0.5, 0.5, 0.4123], ["N", 0.6667, 0.8333, 0.4123], ["N", 0.5, 0.0, 0.4123], ["N", 0.6667, 0.3333, 0.4123], ["N", 0.8333, 0.6667, 0.4123], ["N", 0.8333, 0.1667, 0.4123], ["Ga", 0.0, 0.5, 0.3711], ["Ga", 0.1667, 0.8333, 0.3711], ["Ga", 0.0, 0.0, 0.3711], ["Ga", 0.1667, 0.3333, 0.3711], ["Ga", 0.3333, 0.6667, 0.3711], ["Ga", 0.3333, 0.1667, 0.3711], ["Ga", 0.5, 0.5, 0.3711], ["Ga", 0.6667, 0.8333, 0.3711], ["Ga", 0.5, 0.0, 0.3711], ["Ga", 0.6667, 0.3333, 0.3711], ["Ga", 0.8333, 0.6667, 0.3711], ["Ga", 0.8333, 0.1667, 0.3711], ["N", 0.1667, 0.6667, 0.3577], ["N", 0.3333, 1.0, 0.3577], ["N", 0.1667, 0.1667, 0.3577], ["N", 0.3333, 0.5, 0.3577], ["N", 0.5, 0.8333, 0.3577], ["N", 0.5, 0.3333, 0.3577], ["N", 0.6667, 0.6667, 0.3577], ["N", 0.8333, 1.0, 0.3577], ["N", 0.6667, 0.1667, 0.3577], ["N", 0.8333, 0.5, 0.3577], ["N", 0.0, 0.8333, 0.3577], ["N", 1.0, 0.3333, 0.3577], ["H", 0.3333, 1.0, 0.3363], ["H", 0.1667, 0.1667, 0.3363], ["H", 0.3333, 0.5, 0.3363], ["H", 0.5, 0.8333, 0.3363], ["H", 0.6667, 0.6667, 0.3363], ["H", 0.6667, 0.1667, 0.3363], ["H", 0.8333, 0.5, 0.3363], ["H", 0.0, 0.8333, 0.3363], ["H", 1.0, 0.3333, 0.3363], ["Ga", 0.9973, 0.5003, 0.0008], ["Ga", 0.1765, 0.8374, 0.9998], ["Ga", 0.0009, 0.0001, 0.0016], ["Ga", 0.1663, 0.3296, 0.0002], ["Ga", 0.3271, 0.6606, 0.0015], ["Ga", 0.3319, 0.1668, 0.9996], ["Ga", 0.5088, 0.5054, 0.9997], ["Ga", 0.6678, 0.8321, 0.0039], ["Ga", 0.5005, 0.9892, 0.9958], ["Ga", 0.6697, 0.3238, 0.9994], ["Ga", 0.8359, 0.6694, 0.0039], ["Ga", 0.8331, 0.1615, 0.0], ["N", 0.1623, 0.6655, 0.0145], ["N", 0.3399, 0.0071, 0.0132], ["N", 0.1679, 0.1667, 0.0147], ["N", 0.3359, 0.4964, 0.012], ["N", 0.496, 0.8262, 0.0136], ["N", 0.5041, 0.3338, 0.0105], ["N", 0.6692, 0.6662, 0.0158], ["N", 0.8362, 0.9989, 0.0154], ["N", 0.6643, 0.1572, 0.0133], ["N", 0.8286, 0.497, 0.0138], ["N", 0.0068, 0.8349, 0.0133], ["N", 0.9998, 0.3333, 0.0121], ["Ga", 0.1658, 0.667, 0.0551], ["Ga", 0.3351, 0.0014, 0.0541], ["Ga", 0.1674, 0.1668, 0.0551], ["Ga", 0.3338, 0.4996, 0.0543], ["Ga", 0.4989, 0.8337, 0.0546], ["Ga", 0.5007, 0.3331, 0.0537], ["Ga", 0.6665, 0.6665, 0.0561], ["Ga", 0.8343, 0.0006, 0.0556], ["Ga", 0.6655, 0.1642, 0.0541], ["Ga", 0.8323, 0.4987, 0.055], ["Ga", 0.0023, 0.8345, 0.0549], ["Ga", 0.9998, 0.3329, 0.0542], ["N", 0.0, 0.5, 0.068], ["N", 0.1667, 0.8333, 0.068], ["N", 0.0, 0.0, 0.068], ["N", 0.1667, 0.3333, 0.068], ["N", 0.3333, 0.6667, 0.068], ["N", 0.3333, 0.1667, 0.068], ["N", 0.5, 0.5, 0.068], ["N", 0.6667, 0.8333, 0.068], ["N", 0.5, 0.0, 0.068], ["N", 0.6667, 0.3333, 0.068], ["N", 0.8333, 0.6667, 0.068], ["N", 0.8333, 0.1667, 0.068], ["Ga", 0.0, 0.5, 0.1091], ["Ga", 0.1667, 0.8333, 0.1091], ["Ga", 0.0, 0.0, 0.1091], ["Ga", 0.1667, 0.3333, 0.1091], ["Ga", 0.3333, 0.6667, 0.1091], ["Ga", 0.3333, 0.1667, 0.1091], ["Ga", 0.5, 0.5, 0.1091], ["Ga", 0.6667, 0.8333, 0.1091], ["Ga", 0.5, 0.0, 0.1091], ["Ga", 0.6667, 0.3333, 0.1091], ["Ga", 0.8333, 0.6667, 0.1091], ["Ga", 0.8333, 0.1667, 0.1091], ["N", 0.1667, 0.6667, 0.1226], ["N", 0.3333, 1.0, 0.1226], ["N", 0.1667, 0.1667, 0.1226], ["N", 0.3333, 0.5, 0.1226], ["N", 0.5, 0.8333, 0.1226], ["N", 0.5, 0.3333, 0.1226], ["N", 0.6667, 0.6667, 0.1226], ["N", 0.8333, 1.0, 0.1226], ["N", 0.6667, 0.1667, 0.1226], ["N", 0.8333, 0.5, 0.1226], ["N", 0.0, 0.8333, 0.1226], ["N", 1.0, 0.3333, 0.1226], ["Ga", 0.1667, 0.6667, 0.1637], ["Ga", 0.3333, 1.0, 0.1637], ["Ga", 0.1667, 0.1667, 0.1637], ["Ga", 0.3333, 0.5, 0.1637], ["Ga", 0.5, 0.8333, 0.1637], ["Ga", 0.5, 0.3333, 0.1637], ["Ga", 0.6667, 0.6667, 0.1637], ["Ga", 0.8333, 1.0, 0.1637], ["Ga", 0.6667, 0.1667, 0.1637], ["Ga", 0.8333, 0.5, 0.1637], ["Ga", 0.0, 0.8333, 0.1637], ["Ga", 1.0, 0.3333, 0.1637], ["N", 0.0, 0.5, 0.1771], ["N", 0.1667, 0.8333, 0.1771], ["N", 0.0, 0.0, 0.1771], ["N", 0.1667, 0.3333, 0.1771], ["N", 0.3333, 0.6667, 0.1771], ["N", 0.3333, 0.1667, 0.1771], ["N", 0.5, 0.5, 0.1771], ["N", 0.6667, 0.8333, 0.1771], ["N", 0.5, 0.0, 0.1771], ["N", 0.6667, 0.3333, 0.1771], ["N", 0.8333, 0.6667, 0.1771], ["N", 0.8333, 0.1667, 0.1771], ["Ga", 0.0, 0.5, 0.2182], ["Ga", 0.1667, 0.8333, 0.2182], ["Ga", 0.0, 0.0, 0.2182], ["Ga", 0.1667, 0.3333, 0.2182], ["Ga", 0.3333, 0.6667, 0.2182], ["Ga", 0.3333, 0.1667, 0.2182], ["Ga", 0.5, 0.5, 0.2182], ["Ga", 0.6667, 0.8333, 0.2182], ["Ga", 0.5, 0.0, 0.2182], ["Ga", 0.6667, 0.3333, 0.2182], ["Ga", 0.8333, 0.6667, 0.2182], ["Ga", 0.8333, 0.1667, 0.2182], ["N", 0.1667, 0.6667, 0.2317], ["N", 0.3333, 1.0, 0.2317], ["N", 0.1667, 0.1667, 0.2317], ["N", 0.3333, 0.5, 0.2317], ["N", 0.5, 0.8333, 0.2317], ["N", 0.5, 0.3333, 0.2317], ["N", 0.6667, 0.6667, 0.2317], ["N", 0.8333, 1.0, 0.2317], ["N", 0.6667, 0.1667, 0.2317], ["N", 0.8333, 0.5, 0.2317], ["N", 0.0, 0.8333, 0.2317], ["N", 1.0, 0.3333, 0.2317], ["H", 0.3333, 1.0, 0.2531], ["H", 0.1667, 0.1667, 0.2531], ["H", 0.3333, 0.5, 0.2531], ["H", 0.5, 0.8333, 0.2531], ["H", 0.6667, 0.6667, 0.2531], ["H", 0.6667, 0.1667, 0.2531], ["H", 0.8333, 0.5, 0.2531], ["H", 0.0, 0.8333, 0.2531], ["H", 1.0, 0.3333, 0.2531], ["Al", 0.7601, 0.8606, 0.8977], ["Al", 0.1481, 0.9549, 0.7888], ["N", 0.7846, 0.4215, 0.8234], ["O", 0.6287, 0.6673, 0.6686], ["O", 0.395, 0.3456, 0.7967], ["O", 0.216, 0.3689, 0.6278], ["O", 0.937, 0.315, 0.842], ["O", 0.8005, 0.7063, 0.7081], ["O", 0.7107, 0.2772, 0.9625], ["O", 0.3026, 0.8484, 0.8689], ["P", 0.076, 0.0713, 0.8901], ["P", 0.8146, 0.3887, 0.9424], ["O", 0.7351, 0.976, 0.9189], ["P", 0.6952, 0.702, 0.9511], ["O", 0.1133, 0.7823, 0.7944], ["O", 0.11, 0.928, 0.674], ["P", 0.7167, 0.9862, 0.9503], ["N", 0.6963, 0.8371, 0.9642], ["O", 0.6425, 0.7897, 0.6251], ["O", 0.3968, 0.2808, 0.7413], ["O", 0.5351, 0.5923, 0.7173], ["Al", 0.2702, 0.6919, 0.8849], ["O", 0.1402, 0.1576, 0.9187], ["O", 0.3186, 0.0856, 0.7072], ["O", 0.9744, 0.9194, 0.7894], ["O", 0.2062, 0.8774, 0.6247], ["O", 0.1567, 0.3979, 0.7252], ["P", 0.744, 0.1879, 0.725], ["O", 0.0456, 0.1627, 0.8713], ["O", 0.8471, 0.114, 0.9626], ["O", 0.2824, 0.7538, 0.9204], ["P", 0.5022, 0.7157, 0.724], ["O", 0.1942, 0.6164, 0.7789], ["O", 0.8656, 0.014, 0.7208], ["O", 0.5701, 0.9922, 0.7949], ["O", 0.299, 0.8576, 0.6701], ["O", 0.4577, 0.0984, 0.8585], ["Al", 0.5776, 0.8395, 0.7866], ["O", 0.0363, 0.2462, 0.6658], ["N", 0.234, 0.0879, 0.817], ["O", 0.5097, 0.9973, 0.902], ["O", 0.3404, 0.8824, 0.9692], ["P", 0.2865, 0.255, 0.8187], ["O", 0.622, 0.2791, 0.6231], ["O", 1.0, 0.6348, 0.9093], ["O", 0.5256, 0.5248, 0.626], ["O", 0.249, 0.2251, 0.6651], ["P", 0.6099, 0.1183, 0.7758], ["O", 0.6709, 0.807, 0.866], ["O", 0.7047, 0.2985, 0.7179], ["P", 0.7494, 0.9695, 0.6997], ["O", 0.8931, 0.4764, 0.8698], ["O", 0.8228, 0.1333, 0.6254], ["O", 0.0281, 0.4916, 0.6321], ["P", 0.9764, 0.4934, 0.8973], ["O", 0.11, 0.7559, 0.9575], ["O", 0.8492, 0.4158, 0.6695], ["O", 0.0342, 0.0416, 0.6295], ["N", 0.6369, 0.0759, 0.7459], ["P", 0.2524, 0.7536, 0.9508], ["Al", 0.9367, 0.6439, 0.9426], ["Al", 0.0088, 0.1823, 0.7353], ["O", 0.4947, 0.7318, 0.7555], ["O", 0.8969, 0.0557, 0.8199], ["Al", 0.489, 0.3093, 0.7721], ["O", 0.5353, 0.7527, 0.8205], ["O", 0.5701, 0.5671, 0.9619], ["O", 0.7072, 0.7111, 0.9195], ["P", 0.454, 0.9746, 0.8734], ["O", 0.8376, 0.7095, 0.9628], ["O", 0.9453, 0.4987, 0.9626], ["P", 0.6492, 0.6635, 0.6366], ["O", 0.2254, 0.0375, 0.7574], ["O", 0.9782, 0.1351, 0.7713], ["O", 0.0364, 0.0191, 0.9626], ["O", 0.7527, 0.9046, 0.78], ["O", 0.5902, 0.9914, 0.9604], ["O", 0.1366, 0.7789, 0.7136], ["N", 0.0272, 0.6808, 0.6634], ["P", 0.9234, 0.4472, 0.8382], ["Al", 0.1841, 0.059, 0.6499], ["O", 0.9424, 0.9353, 0.897], ["O", 0.9297, 0.5282, 0.778], ["P", 0.089, 0.6322, 0.7948], ["Al", 0.31, 0.1093, 0.8522], ["P", 0.126, 0.8048, 0.6841], ["O", 0.3326, 0.7374, 0.627], ["N", 0.4775, 0.0052, 0.6297], ["P", 0.997, 0.5293, 0.6617], ["O", 0.1689, 0.2918, 0.8185], ["N", 0.8891, 0.3598, 0.9171], ["Al", 0.0121, 0.2116, 0.8371], ["O", 0.6708, 0.4328, 0.7757], ["O", 0.2572, 0.6287, 0.9643], ["O", 0.537, 0.1954, 0.6695], ["O", 0.6197, 0.4614, 0.6891], ["O", 0.1229, 0.5226, 0.8886], ["N", 0.6007, 0.8427, 0.7063], ["O", 0.8025, 0.9586, 0.6706], ["P", 0.5028, 0.1601, 0.6391], ["O", 0.7884, 0.672, 0.6285], ["O", 0.1477, 0.1597, 0.7246], ["O", 0.4108, 0.6819, 0.8684], ["P", 0.6621, 0.61, 0.6974], ["P", 0.5379, 0.788, 0.8514], ["P", 0.2713, 0.1357, 0.7315], ["P", 0.2133, 0.5001, 0.7023], ["P", 0.1911, 0.3191, 0.6583], ["O", 0.1031, 0.5197, 0.6853], ["P", 0.9021, 0.0048, 0.7897], ["O", 0.7559, 0.2609, 0.7833], ["O", 0.5472, 0.9345, 0.8528], ["O", 0.498, 0.1577, 0.78], ["P", 0.1578, 0.1574, 0.9514], ["O", 0.2785, 0.4538, 0.6771], ["O", 0.3545, 0.2878, 0.8486], ["Al", 0.6821, 0.3467, 0.6851], ["O", 0.7628, 0.4902, 0.9348], ["O", 0.3591, 0.1526, 0.6288], ["N", 0.0629, 0.5753, 0.8267], ["O", 0.8989, 0.26, 0.7316], ["Al", 0.9138, 0.0896, 0.6477], ["O", 0.185, 0.0378, 0.8797], ["O", 0.3426, 0.6456, 0.7111], ["O", 0.1564, 0.2884, 0.9617], ["P", 0.7847, 0.4178, 0.7907], ["O", 0.7258, 0.1027, 0.6962], ["O", 0.297, 0.1666, 0.9599], ["P", 0.3275, 0.8634, 0.6387]]}, "structure_after_r2scan": {"lattice_angstrom": [[9.567, 5.524, 0.0], [-9.567, 5.524, 0.0], [0.0, 0.0, 47.606]], "sites_fractional": [["Ga", 0.0004, 0.4983, 0.5934], ["Ga", 0.1655, 0.834, 0.5858], ["Ga", 0.9969, 0.004, 0.5915], ["Ga", 0.166, 0.3342, 0.5893], ["Ga", 0.3327, 0.6721, 0.5903], ["Ga", 0.3314, 0.1636, 0.5897], ["Ga", 0.4979, 0.5021, 0.5879], ["Ga", 0.6661, 0.8334, 0.587], ["Ga", 0.5032, 0.0018, 0.5889], ["Ga", 0.663, 0.329, 0.587], ["Ga", 0.8279, 0.6675, 0.5902], ["Ga", 0.8295, 0.1642, 0.5896], ["N", 0.1619, 0.6621, 0.5761], ["N", 0.3357, 0.0036, 0.5746], ["N", 0.1694, 0.1687, 0.5766], ["N", 0.3322, 0.5052, 0.5763], ["N", 0.499, 0.8349, 0.5755], ["N", 0.4953, 0.333, 0.5761], ["N", 0.6652, 0.6652, 0.5739], ["N", 0.8318, 0.9987, 0.5749], ["N", 0.6651, 0.1654, 0.5742], ["N", 0.8338, 0.5004, 0.5785], ["N", 0.996, 0.8345, 0.5771], ["N", 0.9994, 0.3348, 0.577], ["Ga", 0.1657, 0.6645, 0.5352], ["Ga", 0.3347, 0.0016, 0.5343], ["Ga", 0.1671, 0.1667, 0.5353], ["Ga", 0.3331, 0.5013, 0.5351], ["Ga", 0.4997, 0.8336, 0.5348], ["Ga", 0.4986, 0.333, 0.5348], ["Ga", 0.6668, 0.6666, 0.5341], ["Ga", 0.8335, 0.0001, 0.5348], ["Ga", 0.6666, 0.1655, 0.5342], ["Ga", 0.8348, 0.5008, 0.5359], ["Ga", 0.9983, 0.834, 0.5354], ["Ga", 0.9996, 0.3339, 0.5357], ["N", 0.0, 0.5, 0.5214], ["N", 0.1667, 0.8333, 0.5214], ["N", 0.0, 0.0, 0.5214], ["N", 0.1667, 0.3333, 0.5214], ["N", 0.3333, 0.6667, 0.5214], ["N", 0.3333, 0.1667, 0.5214], ["N", 0.5, 0.5, 0.5214], ["N", 0.6667, 0.8333, 0.5214], ["N", 0.5, 0.0, 0.5214], ["N", 0.6667, 0.3333, 0.5214], ["N", 0.8333, 0.6667, 0.5214], ["N", 0.8333, 0.1667, 0.5214], ["Ga", 0.0, 0.5, 0.4803], ["Ga", 0.1667, 0.8333, 0.4803], ["Ga", 0.0, 0.0, 0.4803], ["Ga", 0.1667, 0.3333, 0.4803], ["Ga", 0.3333, 0.6667, 0.4803], ["Ga", 0.3333, 0.1667, 0.4803], ["Ga", 0.5, 0.5, 0.4803], ["Ga", 0.6667, 0.8333, 0.4803], ["Ga", 0.5, 0.0, 0.4803], ["Ga", 0.6667, 0.3333, 0.4803], ["Ga", 0.8333, 0.6667, 0.4803], ["Ga", 0.8333, 0.1667, 0.4803], ["N", 0.1667, 0.6667, 0.4668], ["N", 0.3333, 1.0, 0.4668], ["N", 0.1667, 0.1667, 0.4668], ["N", 0.3333, 0.5, 0.4668], ["N", 0.5, 0.8333, 0.4668], ["N", 0.5, 0.3333, 0.4668], ["N", 0.6667, 0.6667, 0.4668], ["N", 0.8333, 1.0, 0.4668], ["N", 0.6667, 0.1667, 0.4668], ["N", 0.8333, 0.5, 0.4668], ["N", 0.0, 0.8333, 0.4668], ["N", 1.0, 0.3333, 0.4668], ["Ga", 0.1667, 0.6667, 0.4257], ["Ga", 0.3333, 1.0, 0.4257], ["Ga", 0.1667, 0.1667, 0.4257], ["Ga", 0.3333, 0.5, 0.4257], ["Ga", 0.5, 0.8333, 0.4257], ["Ga", 0.5, 0.3333, 0.4257], ["Ga", 0.6667, 0.6667, 0.4257], ["Ga", 0.8333, 1.0, 0.4257], ["Ga", 0.6667, 0.1667, 0.4257], ["Ga", 0.8333, 0.5, 0.4257], ["Ga", 0.0, 0.8333, 0.4257], ["Ga", 1.0, 0.3333, 0.4257], ["N", 0.0, 0.5, 0.4123], ["N", 0.1667, 0.8333, 0.4123], ["N", 0.0, 0.0, 0.4123], ["N", 0.1667, 0.3333, 0.4123], ["N", 0.3333, 0.6667, 0.4123], ["N", 0.3333, 0.1667, 0.4123], ["N", 0.5, 0.5, 0.4123], ["N", 0.6667, 0.8333, 0.4123], ["N", 0.5, 0.0, 0.4123], ["N", 0.6667, 0.3333, 0.4123], ["N", 0.8333, 0.6667, 0.4123], ["N", 0.8333, 0.1667, 0.4123], ["Ga", 0.0, 0.5, 0.3711], ["Ga", 0.1667, 0.8333, 0.3711], ["Ga", 0.0, 0.0, 0.3711], ["Ga", 0.1667, 0.3333, 0.3711], ["Ga", 0.3333, 0.6667, 0.3711], ["Ga", 0.3333, 0.1667, 0.3711], ["Ga", 0.5, 0.5, 0.3711], ["Ga", 0.6667, 0.8333, 0.3711], ["Ga", 0.5, 0.0, 0.3711], ["Ga", 0.6667, 0.3333, 0.3711], ["Ga", 0.8333, 0.6667, 0.3711], ["Ga", 0.8333, 0.1667, 0.3711], ["N", 0.1667, 0.6667, 0.3577], ["N", 0.3333, 1.0, 0.3577], ["N", 0.1667, 0.1667, 0.3577], ["N", 0.3333, 0.5, 0.3577], ["N", 0.5, 0.8333, 0.3577], ["N", 0.5, 0.3333, 0.3577], ["N", 0.6667, 0.6667, 0.3577], ["N", 0.8333, 1.0, 0.3577], ["N", 0.6667, 0.1667, 0.3577], ["N", 0.8333, 0.5, 0.3577], ["N", 0.0, 0.8333, 0.3577], ["N", 1.0, 0.3333, 0.3577], ["H", 0.3333, 1.0, 0.3363], ["H", 0.1667, 0.1667, 0.3363], ["H", 0.3333, 0.5, 0.3363], ["H", 0.5, 0.8333, 0.3363], ["H", 0.6667, 0.6667, 0.3363], ["H", 0.6667, 0.1667, 0.3363], ["H", 0.8333, 0.5, 0.3363], ["H", 0.0, 0.8333, 0.3363], ["H", 1.0, 0.3333, 0.3363], ["Ga", 0.9964, 0.5002, 0.0005], ["Ga", 0.1752, 0.8371, 0.9991], ["Ga", 0.0004, 0.0002, 0.0012], ["Ga", 0.1646, 0.3292, 0.9998], ["Ga", 0.3262, 0.6611, 0.001], ["Ga", 0.3304, 0.1671, 0.999], ["Ga", 0.5079, 0.5056, 0.9993], ["Ga", 0.6665, 0.8324, 0.0035], ["Ga", 0.4974, 0.9887, 0.9956], ["Ga", 0.6692, 0.3234, 0.9992], ["Ga", 0.8346, 0.6697, 0.0035], ["Ga", 0.8307, 0.1605, 0.9992], ["N", 0.1614, 0.6654, 0.0144], ["N", 0.3381, 0.0075, 0.0131], ["N", 0.167, 0.1668, 0.0147], ["N", 0.3347, 0.4965, 0.0118], ["N", 0.4946, 0.8264, 0.0136], ["N", 0.5034, 0.334, 0.0103], ["N", 0.6683, 0.6666, 0.0156], ["N", 0.8357, 0.9992, 0.0151], ["N", 0.6632, 0.1568, 0.0134], ["N", 0.8277, 0.4975, 0.0137], ["N", 0.0057, 0.835, 0.0132], ["N", 0.9979, 0.3324, 0.0119], ["Ga", 0.1656, 0.667, 0.0549], ["Ga", 0.3349, 0.0016, 0.0539], ["Ga", 0.1672, 0.1667, 0.0549], ["Ga", 0.3336, 0.4995, 0.054], ["Ga", 0.4987, 0.8337, 0.0545], ["Ga", 0.5005, 0.333, 0.0534], ["Ga", 0.6665, 0.6666, 0.0558], ["Ga", 0.8344, 0.0007, 0.0553], ["Ga", 0.6655, 0.1641, 0.054], ["Ga", 0.8321, 0.4989, 0.0548], ["Ga", 0.0022, 0.8346, 0.0546], ["Ga", 0.9993, 0.3327, 0.054], ["N", 0.0, 0.5, 0.068], ["N", 0.1667, 0.8333, 0.068], ["N", 0.0, 0.0, 0.068], ["N", 0.1667, 0.3333, 0.068], ["N", 0.3333, 0.6667, 0.068], ["N", 0.3333, 0.1667, 0.068], ["N", 0.5, 0.5, 0.068], ["N", 0.6667, 0.8333, 0.068], ["N", 0.5, 0.0, 0.068], ["N", 0.6667, 0.3333, 0.068], ["N", 0.8333, 0.6667, 0.068], ["N", 0.8333, 0.1667, 0.068], ["Ga", 0.0, 0.5, 0.1091], ["Ga", 0.1667, 0.8333, 0.1091], ["Ga", 0.0, 0.0, 0.1091], ["Ga", 0.1667, 0.3333, 0.1091], ["Ga", 0.3333, 0.6667, 0.1091], ["Ga", 0.3333, 0.1667, 0.1091], ["Ga", 0.5, 0.5, 0.1091], ["Ga", 0.6667, 0.8333, 0.1091], ["Ga", 0.5, 0.0, 0.1091], ["Ga", 0.6667, 0.3333, 0.1091], ["Ga", 0.8333, 0.6667, 0.1091], ["Ga", 0.8333, 0.1667, 0.1091], ["N", 0.1667, 0.6667, 0.1226], ["N", 0.3333, 1.0, 0.1226], ["N", 0.1667, 0.1667, 0.1226], ["N", 0.3333, 0.5, 0.1226], ["N", 0.5, 0.8333, 0.1226], ["N", 0.5, 0.3333, 0.1226], ["N", 0.6667, 0.6667, 0.1226], ["N", 0.8333, 1.0, 0.1226], ["N", 0.6667, 0.1667, 0.1226], ["N", 0.8333, 0.5, 0.1226], ["N", 0.0, 0.8333, 0.1226], ["N", 1.0, 0.3333, 0.1226], ["Ga", 0.1667, 0.6667, 0.1637], ["Ga", 0.3333, 1.0, 0.1637], ["Ga", 0.1667, 0.1667, 0.1637], ["Ga", 0.3333, 0.5, 0.1637], ["Ga", 0.5, 0.8333, 0.1637], ["Ga", 0.5, 0.3333, 0.1637], ["Ga", 0.6667, 0.6667, 0.1637], ["Ga", 0.8333, 1.0, 0.1637], ["Ga", 0.6667, 0.1667, 0.1637], ["Ga", 0.8333, 0.5, 0.1637], ["Ga", 0.0, 0.8333, 0.1637], ["Ga", 1.0, 0.3333, 0.1637], ["N", 0.0, 0.5, 0.1771], ["N", 0.1667, 0.8333, 0.1771], ["N", 0.0, 0.0, 0.1771], ["N", 0.1667, 0.3333, 0.1771], ["N", 0.3333, 0.6667, 0.1771], ["N", 0.3333, 0.1667, 0.1771], ["N", 0.5, 0.5, 0.1771], ["N", 0.6667, 0.8333, 0.1771], ["N", 0.5, 0.0, 0.1771], ["N", 0.6667, 0.3333, 0.1771], ["N", 0.8333, 0.6667, 0.1771], ["N", 0.8333, 0.1667, 0.1771], ["Ga", 0.0, 0.5, 0.2182], ["Ga", 0.1667, 0.8333, 0.2182], ["Ga", 0.0, 0.0, 0.2182], ["Ga", 0.1667, 0.3333, 0.2182], ["Ga", 0.3333, 0.6667, 0.2182], ["Ga", 0.3333, 0.1667, 0.2182], ["Ga", 0.5, 0.5, 0.2182], ["Ga", 0.6667, 0.8333, 0.2182], ["Ga", 0.5, 0.0, 0.2182], ["Ga", 0.6667, 0.3333, 0.2182], ["Ga", 0.8333, 0.6667, 0.2182], ["Ga", 0.8333, 0.1667, 0.2182], ["N", 0.1667, 0.6667, 0.2317], ["N", 0.3333, 1.0, 0.2317], ["N", 0.1667, 0.1667, 0.2317], ["N", 0.3333, 0.5, 0.2317], ["N", 0.5, 0.8333, 0.2317], ["N", 0.5, 0.3333, 0.2317], ["N", 0.6667, 0.6667, 0.2317], ["N", 0.8333, 1.0, 0.2317], ["N", 0.6667, 0.1667, 0.2317], ["N", 0.8333, 0.5, 0.2317], ["N", 0.0, 0.8333, 0.2317], ["N", 1.0, 0.3333, 0.2317], ["H", 0.3333, 1.0, 0.2531], ["H", 0.1667, 0.1667, 0.2531], ["H", 0.3333, 0.5, 0.2531], ["H", 0.5, 0.8333, 0.2531], ["H", 0.6667, 0.6667, 0.2531], ["H", 0.6667, 0.1667, 0.2531], ["H", 0.8333, 0.5, 0.2531], ["H", 0.0, 0.8333, 0.2531], ["H", 1.0, 0.3333, 0.2531], ["Al", 0.7532, 0.8602, 0.8966], ["Al", 0.137, 0.9574, 0.7876], ["N", 0.7709, 0.4244, 0.8239], ["O", 0.6308, 0.6739, 0.6689], ["O", 0.3827, 0.3552, 0.7961], ["O", 0.203, 0.379, 0.6267], ["O", 0.925, 0.3177, 0.8415], ["O", 0.7699, 0.6858, 0.7125], ["O", 0.7129, 0.2771, 0.963], ["O", 0.2929, 0.8527, 0.8688], ["P", 0.0684, 0.0752, 0.8891], ["P", 0.8139, 0.389, 0.9425], ["O", 0.7211, 0.9706, 0.9184], ["P", 0.6917, 0.7016, 0.9506], ["O", 0.1049, 0.7865, 0.794], ["O", 0.1127, 0.9397, 0.6675], ["P", 0.7103, 0.9836, 0.9498], ["N", 0.6921, 0.836, 0.9639], ["O", 0.6465, 0.7938, 0.6251], ["O", 0.3845, 0.2817, 0.7419], ["O", 0.5049, 0.5905, 0.7154], ["Al", 0.2609, 0.695, 0.8837], ["O", 0.1378, 0.1587, 0.9183], ["O", 0.3019, 0.1066, 0.7046], ["O", 0.9648, 0.9241, 0.7878], ["O", 0.2025, 0.8523, 0.6229], ["O", 0.1436, 0.4004, 0.7234], ["P", 0.7288, 0.1928, 0.7253], ["O", 0.0366, 0.1691, 0.8716], ["O", 0.8419, 0.1114, 0.9619], ["O", 0.2769, 0.7549, 0.9199], ["P", 0.4819, 0.7199, 0.7233], ["O", 0.181, 0.6154, 0.7793], ["O", 0.8492, 0.0174, 0.7205], ["O", 0.5596, 0.9979, 0.7953], ["O", 0.2884, 0.8499, 0.6694], ["O", 0.4463, 0.1007, 0.8569], ["Al", 0.5635, 0.8435, 0.7862], ["O", 0.0239, 0.2517, 0.6655], ["N", 0.2245, 0.0951, 0.8151], ["O", 0.4938, 0.0102, 0.9025], ["O", 0.3364, 0.8854, 0.9688], ["P", 0.2747, 0.2612, 0.818], ["O", 0.6151, 0.2738, 0.6237], ["O", 0.9928, 0.6358, 0.9092], ["O", 0.5165, 0.5281, 0.6267], ["O", 0.2556, 0.2633, 0.6663], ["P", 0.5973, 0.1231, 0.7761], ["O", 0.6629, 0.8094, 0.8653], ["O", 0.692, 0.3058, 0.7185], ["P", 0.7327, 0.9751, 0.6993], ["O", 0.8816, 0.4761, 0.87], ["O", 0.8007, 0.145, 0.6261], ["O", 0.0167, 0.4941, 0.6331], ["P", 0.9692, 0.495, 0.8967], ["O", 0.1065, 0.7556, 0.9577], ["O", 0.8271, 0.4214, 0.6682], ["O", 0.0044, 0.0544, 0.6272], ["N", 0.6201, 0.0802, 0.746], ["P", 0.2504, 0.7562, 0.9503], ["Al", 0.9334, 0.6443, 0.9425], ["Al", 0.9877, 0.1822, 0.7357], ["O", 0.4807, 0.7372, 0.755], ["O", 0.8887, 0.0553, 0.8204], ["Al", 0.4792, 0.316, 0.7729], ["O", 0.5214, 0.7596, 0.8205], ["O", 0.5672, 0.5669, 0.9617], ["O", 0.7042, 0.7117, 0.9191], ["P", 0.4428, 0.9812, 0.8735], ["O", 0.8345, 0.7101, 0.9627], ["O", 0.946, 0.4996, 0.9627], ["P", 0.6452, 0.6642, 0.6369], ["O", 0.2167, 0.0316, 0.7549], ["O", 0.9591, 0.1373, 0.7717], ["O", 0.0349, 0.0191, 0.9623], ["O", 0.7386, 0.9041, 0.7811], ["O", 0.5857, 0.9901, 0.9607], ["O", 0.1202, 0.8002, 0.711], ["N", 0.0048, 0.6849, 0.6619], ["P", 0.9117, 0.4502, 0.8379], ["Al", 0.2494, 0.1069, 0.6702], ["O", 0.9356, 0.9402, 0.897], ["O", 0.9183, 0.5314, 0.7787], ["P", 0.0783, 0.6356, 0.7951], ["Al", 0.3004, 0.1141, 0.8502], ["P", 0.1105, 0.8112, 0.6809], ["O", 0.342, 0.7301, 0.6282], ["N", 0.4735, 0.9994, 0.6299], ["P", 0.9774, 0.5337, 0.6617], ["O", 0.1573, 0.2976, 0.8184], ["N", 0.8858, 0.3612, 0.9169], ["Al", 0.0005, 0.2148, 0.8368], ["O", 0.6599, 0.4388, 0.7762], ["O", 0.2607, 0.6343, 0.964], ["O", 0.5294, 0.1883, 0.6707], ["O", 0.5894, 0.4531, 0.6889], ["O", 0.1155, 0.5252, 0.8878], ["N", 0.5841, 0.8462, 0.7057], ["O", 0.7859, 0.9674, 0.6703], ["P", 0.5, 0.1531, 0.6399], ["O", 0.7785, 0.6621, 0.6283], ["O", 0.132, 0.1635, 0.726], ["O", 0.4034, 0.6867, 0.8686], ["P", 0.6375, 0.6027, 0.6983], ["P", 0.5297, 0.794, 0.8514], ["P", 0.2562, 0.1432, 0.7323], ["P", 0.1923, 0.5092, 0.7018], ["P", 0.1768, 0.3346, 0.6572], ["O", 0.0728, 0.5257, 0.6878], ["P", 0.8887, 0.0056, 0.7899], ["O", 0.7432, 0.265, 0.7835], ["O", 0.5414, 0.941, 0.8546], ["O", 0.4857, 0.1635, 0.7805], ["P", 0.1548, 0.1579, 0.9508], ["O", 0.2538, 0.4781, 0.6741], ["O", 0.3432, 0.2914, 0.8477], ["Al", 0.6659, 0.3494, 0.6855], ["O", 0.7593, 0.4891, 0.9362], ["O", 0.3551, 0.1473, 0.6336], ["N", 0.0501, 0.582, 0.8274], ["O", 0.8833, 0.2642, 0.7321], ["Al", 0.8964, 0.0957, 0.6466], ["O", 0.1762, 0.0423, 0.8781], ["O", 0.3208, 0.6546, 0.7116], ["O", 0.1514, 0.2874, 0.9616], ["P", 0.7729, 0.4218, 0.791], ["O", 0.7103, 0.1092, 0.6965], ["O", 0.2948, 0.1694, 0.9597], ["P", 0.3239, 0.8521, 0.6383]]}, "definitions": "The barrier for holes is the channel's valence edge less the insulator's, and that for electrons is the insulator's conduction edge less the channel's. By our own rule, the glass's valence edge passes over one filled level for every 20 anions, which in oxides usually puts it 0.2 to 0.7 eV under the highest, and with nitrogen can put it further. Its conduction edge passes over up to as many empty levels that are spread over fewer than ten atoms.", "run_times": ["r²SCAN and HSE06 on the channel's crystal (4 atoms): 11 s on 16 vCPUs (Intel Xeon).", "melt, quench and vibrations of the glass with PET-MAD, 6 runs (115 atoms): 2,395 to 2,851 s each on 4 vCPUs (AMD EPYC).", "r²SCAN relaxation of the glass in the DFT code, 5 runs (115 atoms): 349 to 838 s each on 16 vCPUs (Intel Xeon).", "levels of the glass in the DFT code, once with HSE06 and twice with dielectric-dependent PBE0, 5 runs (115 atoms): 348 to 466 s each on 16 vCPUs (Intel Xeon).", "r²SCAN relaxation of the glass in the DFT code, with no result: 1,314 s on 16 vCPUs (Intel Xeon).", "melt and quench of the insulator on the channel with PET-MAD, 10 runs (297 atoms): 1,341 to 1,916 s each on 16 vCPUs (AMD EPYC).", "r²SCAN relaxation of the stack in the DFT code, 10 runs (387 atoms): 606 to 2,445 s each on 16 vCPUs (Intel Xeon)."]}